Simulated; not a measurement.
{"formula": "PuBr2Cl5", "space_group": "C2/m", "property": "electric field gradients and quadrupole couplings", "method": {"name": "r²SCAN+rVV10", "program": "dft", "known_error": "In our tests on 74 crystals, none a known magnet or with a U, 83 quadrupole couplings lay typically 10% from the measured ones, but small ones can be far off, and in four salts with nearly degenerate d orbitals Fe's Mössbauer splittings were mostly 1.6 to 3 times too large."}, "notes": ["The gradients are for atoms at rest. Vzz is the tensor's principal value of largest size. A coupling is the size of eQVzz/h, for the isotope's tabulated quadrupole moment Q (Stone, IAEA, INDC(NDS)-0833, 2021). A site's number counts its element's sites in the structure's order.", "Spin–orbit coupling is left out, which can move the gradients at and beside Pu. In our tests it moved some heavy elements' by next to nothing, and Bi's in Bi₂Se₃ by over half.", "The gradients are those of the magnetic state, whose order, uneven filling of the orbitals or slight distortion can give a site a gradient or an asymmetry that the structure's symmetry forbids. Where it makes a site's atoms differ, the largest is given. An NQR line leaves out the hyperfine field of that order, which would split it.", "The remaining notes are on the crystal's structure and ground state.", "A partly filled 5f shell has several states in r²SCAN, and a calculation can end in one that is up to 0.1 eV per atom above the lowest, with another gap and another ranking of the magnetic orders. An order of the 5f electrons can distort a crystal far more here than it really does: in our tests it strained a cubic one by 3.5%.", "r²SCAN puts the filled 5f levels of plutonium too high and the empty ones too low, so the real gap may be much wider than r²SCAN's, as it was by 1.5 to 2 eV in our tests of three dioxides.", "r²SCAN+rVV10 can choose the wrong magnetic order, or give one to a crystal that really has none."], "caution": "The crystal's structure or ground state is in some doubt; see the notes after the results.", "structure": {"cell": {"a": 11.388, "b": 9.698, "c": 5.302, "beta": 115.39}, "sites": [["Pu", "2a", 0, 0, 0], ["Br", "4i", 0.4683, 0, 0.6808], ["Cl", "2c", 0, 0, 0.5], ["Cl", "8j", 0.1687, 0.1791, 0.1645]], "relaxed_in": "r²SCAN+rVV10", "starting_structure": "a calculated one from the Alexandria database"}, "values": {"sites": {"Pu": {"Vzz_1e21_V_per_m2": null}, "Br": {"Vzz_1e21_V_per_m2": 106, "asymmetry": 0.08, "isotope": "79Br", "quadrupole_coupling_size_MHz": 788, "highest_NQR_line_MHz": 394}, "Cl1": {"Vzz_1e21_V_per_m2": 11.1, "asymmetry": 0.07, "Vzz_axis": "along c (towards a neighbouring Pu)", "isotope": "35Cl", "quadrupole_coupling_size_MHz": 21.9, "highest_NQR_line_MHz": 10.9}, "Cl2": {"Vzz_1e21_V_per_m2": 7.81, "asymmetry": 0.55, "Vzz_axis": "towards a neighbouring Pu", "isotope": "35Cl", "quadrupole_coupling_size_MHz": 15.4, "highest_NQR_line_MHz": 8.09}}}, "ground_state": {"method": "r²SCAN+rVV10", "program": "dft", "energy_above_hull_meV_per_atom": 157, "magnetic_order": "antiferromagnetic"}, "notes_on_the_results": {"notes": ["In 10²¹ V/m², Vzz comes out as +26.0 (asymmetry 0.23) at Pu. That isn't given as a value, since the f shell may be partly filled, and this calculation can't be relied on for which of its orbitals are filled.", "By Löwdin's projections, Cl1's p orbital along the axis of Vzz holds 1.64 electrons, and the two across it 1.83 each on average; Cl2's p orbital along the axis of Vzz holds 1.63 electrons, and the two across it 1.77 each on average. These counts move charge from anions to cations, so they compare only between sites with like neighbours, and to about 0.03 electron. In our tests an imbalance of under 0.2 electron followed the gradient poorly.", "The remaining notes are on the crystal's structure and ground state.", "The crystal's relaxation began in space group I4/mmm with 8 atoms in the primitive cell, and didn't keep that symmetry.", "The ground state's moments on plutonium are the spins alone, without the orbital moments that spin–orbit coupling brings. The real moments on plutonium, and their order, may be quite different, or they may vanish.", "Against the structure on which the magnetic orders were first compared, the lowest one's relaxation strains the crystal by up to 4.7% and shifts atoms by up to 0.37 Å."]}, "run_times": {"this_property": ["r²SCAN+rVV10 single point with electric field gradients (16 atoms, 180 k-points, spin-polarised): 7.8 min on 16 vCPUs (Intel Xeon).", "r²SCAN+rVV10 single point (16 atoms, 180 k-points, spin-polarised): 4.9 min on 16 vCPUs (Intel Xeon).", "Together these used 3.4 vCPU-hours."]}}